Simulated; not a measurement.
{"formula": "C3H6S4", "space_group": "P2_1/c", "property": "band gap under pressure", "method": {"name": "r²SCAN+rVV10, from cells of slightly less and more volume with the shape and atoms relaxed, at 0 K", "program": "dft", "known_error": "In our tests of r²SCAN on nine mostly stiff crystals without moments, the gap's dE/d ln V was on average 1.0 eV from the measured one and its dE/dP 7 meV per GPa, though a soft crystal's error per GPa can be many times that."}, "notes": ["Its molecules, chains or layers are only weakly bound to one another, so the modulus, and any slope per GPa, is rough.", "The remaining notes are on the crystal's structure and ground state.", "In a crystal of molecules, the gap in r²SCAN+rVV10 was typically 35 to 45% narrower than by G₀W₀ in our tests."], "structure": {"cell": {"a": 10.93, "b": 5.143, "c": 13.611, "beta": 125.39}, "sites": [["C", "4e", 0.0697, 0.2112, 0.4099], ["C", "4e", 0.2841, 0.0199, 0.6416], ["C", "4e", 0.4167, 0.736, 0.0443], ["H", "4e", -0.0041, 0.1247, 0.8591], ["H", "4e", 0.0042, 0.033, 0.387], ["H", "4e", 0.2251, 0.6634, 0.1018], ["H", "4e", 0.3176, 0.0284, 0.7342], ["H", "4e", 0.4044, 0.5774, 0.5764], ["H", "4e", 0.514, 0.7428, 0.0407], ["S", "4e", 0.1602, 0.2055, 0.0656], ["S", "4e", 0.1889, 0.1694, 0.3569], ["S", "4e", 0.2437, 0.7125, 0.8892], ["S", "4e", 0.4536, 0.0231, 0.6457]], "relaxed_in": "r²SCAN+rVV10", "starting_structure": "a measured one from the Crystallography Open Database"}, "values": {"gap_slope_with_pressure_meV_per_GPa": -116, "gap_slope_with_log_volume_eV": 1.66, "least_direct_gap_slope_with_log_volume_eV": 1.55, "hydrostatic_bulk_modulus_GPa": 14.3}, "ground_state": {"method": "r²SCAN+rVV10", "program": "dft", "energy_above_hull_meV_per_atom": 104, "band_gap_eV": 2.97, "magnetic_order": "none"}, "notes_on_the_results": {"notes": ["With 2% less and more volume (steps of 0.02 in ln V), and the shape and atoms relaxed, the pressure changes by +0.31 and −0.26 GPa, which is a bulk modulus of 14.3 GPa. Each 1% of volume changes a by 0.34%, b by 0.31% and c by 0.37%, and the angles too.", "The r²SCAN+rVV10 gap changes by −35 meV when squeezed and by +32 meV when stretched, so dE/d ln V is 1.66 eV and dE/dP is −116.0 meV per GPa.", "The least direct gap changes by −33 meV when squeezed and by +29 meV when stretched, so its dE/d ln V is 1.55 eV and its dE/dP is −108.6 meV per GPa.", "The remaining notes are on the crystal's structure and ground state.", "Its volume ends 6% smaller than in the measured structure from which it began. The calculation leaves out thermal and zero-point expansion."]}, "run_times": {"this_property": ["r²SCAN+rVV10 relaxation in a fixed cell, 7 runs (52 atoms, 72 k-points): from 14 s (2 steps) to 60 s (8 steps) on 16 vCPUs, summing to 5.4 min.", "r²SCAN+rVV10 single point with band energies, 3 runs (52 atoms, bands at 38 k-points): from 10 s (16 k-points) to 27 s (18 k-points) on 16 vCPUs, summing to 50 s.", "Together these used 1.7 vCPU-hours."]}}